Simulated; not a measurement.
{"conductor": "Al3Sc (L12)", "grain_boundary": "asymmetric 27.8° boundary (2 -8 7)/(-10 4 1) (Σ13)", "series": ["Asymmetric high-angle grain boundaries in Al3Sc (L12)", "The asymmetric 27.8° boundary (2 -8 7)/(-10 4 1) (Σ13) in cubic conductors"], "method_of_the_energies": "Plane-wave PAW DFT in our DFT code, at 0 K, without vibrations or spin–orbit coupling. The periodic cell has 336 atoms, and two boundaries about 16 Å apart, which an inversion makes alike. r²SCAN relaxed its atoms (to 0.015 eV/Å, on a coarser mesh, and without the program's test for saddles) and its third vector. The energies are single points on a mesh of 12 k-points in the whole zone, in a single layer along the normal, with a Gaussian smearing of 0.15 eV extrapolated to none, and with the search for lower electronic states on. Those in PBEsol and RPBE are on r²SCAN's structures, scaled evenly to each method's own bulk volume. The plane waves fade out smoothly around 450 eV in r²SCAN, 450 eV in PBEsol and 450 eV in RPBE. The boundary's energy is the excess over the perfect crystal, on the same k-points in the plane, so that much of their error cancels.", "method_of_the_resistance": "Landauer transmission at zero bias between two semi-infinite perfect crystals, from plane-wave PAW DFT in our DFT code, in r²SCAN, PBEsol and LAK (the meta-GGA of Lebeda, Aschebrock and Kümmel), all on one structure. The junction's potential comes from a slab of 486 atoms, with about 15 Å or more of each crystal, k-points that span 38 Å or more, a Gaussian smearing of 0.1 eV and no search for lower electronic states. Each crystal's potential comes from a bulk run of its own. The plane waves fade out smoothly around 330 eV in r²SCAN, 300 eV in PBEsol and 570 eV in LAK. The conductance per area, G, is averaged over the electrons' energies at 300 K, with the atoms at rest, and is summed over 34 inequivalent k-points in r²SCAN, on a fixed mesh of 8×8. With G₁ and G₂ the perfect crystals' ballistic conductances, the specific resistance is 1/G − (1/G₁ + 1/G₂)/2, a formula that takes the arriving electrons' directions to be randomised. 1 fΩ m² is 10⁻¹⁵ Ω m². The junction is one boundary of the periodic cell, cut midway to the next on each side, and not relaxed again. The program's second, refined self-consistent run was left out.", "structure_found_by": "Learned potentials only proposed the structures. 4 independent searches, and one more from their best, made 17,590 trials on the learned NEP89 and PET-MAD-XS, many with annealing, that varied the grains' slide and the boundary's number of atoms, and exchanged unlike atoms, at the crystal's own composition. The learned PET-MAD ranked the best, and another learned potential annealed the lowest again. r²SCAN relaxed 20 candidates, and this is the lowest that ended soundly, as the relaxation's mesh ranked them. No larger repeat was tried, and the search kept the boundary to a layer about 10 Å thick.", "tests": "These tests began from our usual meshes, which have a single layer of k-points along the normal. We tested one randomly drawn high-angle boundary in each of nine conductors, in r²SCAN. Grains about 1.7 times as thick changed the energy by at most 3%. Outside MoSi2, they changed the resistance by 4% in Cu and by under 2% in the rest. In six, 18 Å of each crystal in place of 11, and a finer sum over k-points, each changed the resistance by under 1%. MoSi2's changed by 7% with a longer slab and by 2% with a finer sum. Searches twice as long, from other seeds, changed the energy by at most 1.9% for eight boundaries in elemental metals and eight in compounds, but two of their resistances by 5 and 9%. For one boundary each in CoAl, RhAl, IrAl, NiSi and NiSi2, 22 Å of each crystal in place of 15 changed the resistance by at most 0.4%, though a crystal's potential had strayed by up to 0.5 eV. On 15 ordered grain boundaries in 11 conductors, 25 Å of each crystal in the slab changed the resistance by at most 0.5%. As a second code, SIESTA with TBtrans repeated 21 of our smaller general boundaries and faults in PBEsol, on the same structures and by the same formula. Of those, 9 had guests, and all were drawn at random. Our DFT code's whole resistance differed from SIESTA's by a median 0.9%, and by at most 19%.", "lab_check": "We found no usable measurement of the resistance of a boundary or fault in such a compound. On elemental metals' clean boundaries this method missed its lab check, as in earlier studies, since real polycrystals resisted up to several times as much. These energies haven't been compared with measurements.", "geometry": {"chosen": "At random, from the boundaries with unlike planes on the two sides that fit a small periodic cell, are turned by over 15° and lie over 10° from a symmetric one, leaving out those near Σ3 to Σ11. It stands for a general boundary, but isn't a draw from a real film's.", "lower grain": {"plane": "(2 -8 7)", "along_x": "[-1 -2 -2]"}, "upper grain": {"plane": "(-10 4 1)", "along_x": "[-1 -2 -2]"}, "disorientation_deg": 27.8, "that_smallest_equivalent_rotation's_axis_from_the_boundary's_normal_deg": 46, "sigma": 13, "largest_strain_of_either_grain_in_the_plane_percent": 0.0, "r²SCAN_lattice_constants_A": [4.087, 4.087, 4.087]}, "energy_J_m2": {"r²SCAN": 1.06, "PBEsol": 1.02, "RPBE": 0.88}, "resistance": {"r²SCAN": {"specific_resistance_fOhm_m2": 1.78, "conductance_per_fOhm_m2": 0.2833, "perfect_crystal's_ballistic_conductance_per_fOhm_m2": {"lower grain": 0.568, "upper grain": 0.578}, "percent_of_channels_reflected": {"lower grain": 50.1, "upper grain": 51.0}, "percent_that_must_reflect_for_want_of_a_channel_at_the_same_wavevector_of_this_cell": {"lower grain": 5.0, "upper grain": 6.0}, "change_in_the_resistance_on_every_other_k_point_percent": 0.9}, "PBEsol": {"specific_resistance_fOhm_m2": 1.76, "conductance_per_fOhm_m2": 0.2857, "perfect_crystal's_ballistic_conductance_per_fOhm_m2": {"lower grain": 0.569, "upper grain": 0.58}, "percent_of_channels_reflected": {"lower grain": 49.8, "upper grain": 50.8}, "percent_that_must_reflect_for_want_of_a_channel_at_the_same_wavevector_of_this_cell": {"lower grain": 4.0, "upper grain": 6.0}, "change_in_the_resistance_on_every_other_k_point_percent": 1.0}, "LAK": {"specific_resistance_fOhm_m2": 1.81, "conductance_per_fOhm_m2": 0.2813, "perfect_crystal's_ballistic_conductance_per_fOhm_m2": {"lower grain": 0.567, "upper grain": 0.576}, "percent_of_channels_reflected": {"lower grain": 50.4, "upper grain": 51.2}, "percent_that_must_reflect_for_want_of_a_channel_at_the_same_wavevector_of_this_cell": {"lower grain": 5.0, "upper grain": 6.0}, "change_in_the_resistance_on_every_other_k_point_percent": 0.5}}, "its_range_across_methods_as_percent_of_their_mean": 2.6, "resistivity_that_one_such_boundary_across_a_line_every_10_nm_would_add_uOhm_cm": {"r²SCAN": 17.8, "PBEsol": 17.6, "LAK": 18.1}, "resistance_over_that_of_a_wall_that_scatters_every_electron_at_random": {"r²SCAN": 1.0, "PBEsol": 1.0, "LAK": 1.0}, "copper_by_the_same_methods": {"of": "the same boundary", "specific_resistance_fOhm_m2": {"r²SCAN": 0.178, "PBEsol": 0.178, "LAK": 0.182}, "this_one's_over_that": {"r²SCAN": 10, "PBEsol": 9.9, "LAK": 9.9}}, "another_form_of_this_boundary": {"about": "In r²SCAN, the next form, as the relaxation's mesh ranked them.", "energy_J_m2": 1.09, "specific_resistance_fOhm_m2": 1.76}, "the_boundary": {"about": "In r²SCAN, against the perfect crystal with as many atoms. An atom is disturbed if its dozen or so nearest neighbours lie, as a root mean square, over 0.29 Å from their places on either side, where one of the wrong element counts as missing.", "repeat's_area_A2": 180.6, "excess_volume_A3_per_A2": 0.38, "disturbed_atoms_per_nm2": 28.8, "thickness_of_their_layer_A": 5.4, "change_in_pairs_within_3.49_A_per_nm2": {"Al–Al": -6.1, "Al–Sc": -8.3, "Sc–Sc": 1.7}, "shortest_distances_A": {"Al–Al": {"here": 2.57, "in_the_bulk": 2.89}, "Al–Sc": {"here": 2.72, "in_the_bulk": 2.89}, "Sc–Sc": {"here": 2.93, "in_the_bulk": 4.09}}, "roomiest_hole's_distance_to_its_atoms_A": {"here": 2.33, "in_the_bulk": 2.04}}, "structure": {"repeat_in_the_plane_A": [[12.2598, 0.0, 0.0], [4.0866, 14.7345, 0.0]], "lower_crystal": {"fills_the_heights_below_A": -0.095, "vectors_A": [[-12.2598, 0.0, 0.0], [-4.0866, -14.7345, 0.0], [5.4488, 1.889, 0.3778]], "atoms_A": [["Sc", 2.043, -1.7, 1.133], ["Al", -0.681, -2.645, 0.945], ["Al", 0.0, -0.567, 2.834], ["Al", 0.0, 0.0, 0.0]]}, "atoms_between_A": [["Al", 0.0, 0.0, 0.0], ["Sc", 2.043, 7.367, 0.0], ["Al", 2.725, 0.939, 0.186], ["Al", 4.767, 8.312, 0.204], ["Al", 5.449, 1.886, 0.365], ["Sc", 7.488, 9.264, 0.393], ["Al", 8.178, 2.835, 0.562], ["Al", 10.219, 10.201, 0.588], ["Al", 10.895, 3.771, 0.745], ["Sc", 12.938, 11.159, 0.788], ["Al", 1.366, 4.711, 0.923], ["Al", 3.408, 12.092, 0.965], ["Al", 4.086, 5.655, 1.124], ["Sc", 6.135, 13.031, 1.141], ["Al", 6.808, 6.607, 1.306], ["Al", 8.857, 13.973, 1.339], ["Sc", 7.497, 0.19, 1.504], ["Al", 9.537, 7.558, 1.515], ["Al", 12.255, 8.505, 1.694], ["Al", 10.216, 1.136, 1.703], ["Sc", 0.679, 2.071, 1.892], ["Al", 2.727, 9.447, 1.907], ["Al", 3.402, 3.018, 2.06], ["Al", 5.452, 10.389, 2.11], ["Sc", 6.132, 3.954, 2.259], ["Al", 8.173, 11.326, 2.3], ["Al", 8.859, 4.912, 2.443], ["Al", 10.915, 12.288, 2.509], ["Sc", 11.583, 5.852, 2.612], ["Al", 13.62, 13.228, 2.689], ["Al", 2.047, 6.796, 2.8], ["Al", 4.093, 14.158, 2.855], ["Sc", 4.767, 7.736, 3.042], ["Al", 2.713, 0.353, 3.055], ["Al", 7.497, 8.685, 3.199], ["Al", 5.456, 1.301, 3.211], ["Al", 8.176, 2.267, 3.413], ["Sc", 10.23, 9.64, 3.452], ["Al", 10.885, 3.227, 3.59], ["Al", 12.947, 10.591, 3.623], ["Al", 1.35, 4.144, 3.765], ["Sc", 3.408, 11.513, 3.826], ["Al", 4.086, 5.075, 3.964], ["Al", 6.135, 12.437, 4.03], ["Al", 6.811, 6.026, 4.128], ["Sc", 8.86, 13.387, 4.186], ["Al", 9.575, 6.983, 4.358], ["Al", 11.59, 14.379, 4.397], ["Al", 12.279, 7.927, 4.493], ["Sc", 10.236, 0.584, 4.541], ["Al", 0.672, 1.535, 4.73], ["Al", 2.739, 8.873, 4.759], ["Sc", 3.397, 2.448, 4.885], ["Al", 5.437, 9.818, 4.972], ["Al", 6.13, 3.385, 5.09], ["Al", 8.145, 10.739, 5.143], ["Sc", 8.855, 4.398, 5.303], ["Al", 10.945, 11.774, 5.419], ["Al", 11.578, 5.249, 5.491], ["Al", 13.582, 12.669, 5.552], ["Sc", 2.057, 6.214, 5.563], ["Al", 4.125, 13.591, 5.698], ["Al", 6.782, 14.5, 5.905], ["Sc", 7.459, 8.042, 5.938], ["Al", 4.72, 7.116, 5.948], ["Al", 5.429, 0.729, 6.015], ["Al", 8.224, 1.787, 6.251], ["Al", 10.27, 9.004, 6.28], ["Sc", 12.935, 10.006, 6.453], ["Al", 10.847, 2.757, 6.591], ["Al", 3.403, 10.955, 6.654], ["Al", 1.295, 3.672, 6.699], ["Al", 6.723, 5.41, 6.971], ["Al", 3.961, 4.529, 6.975], ["Al", 8.897, 12.791, 6.991], ["Sc", 6.146, 11.878, 7.069], ["Al", 12.273, 7.213, 7.159], ["Al", 14.346, 14.597, 7.251], ["Al", 9.499, 6.56, 7.491], ["Sc", 11.552, 14.086, 7.491], ["Sc", 0.571, 1.019, 7.511], ["Al", 3.338, 1.728, 7.602], ["Al", 2.685, 8.332, 7.606], ["Al", 5.47, 9.083, 7.723], ["Sc", 6.026, 2.725, 7.848], ["Al", 8.234, 9.885, 7.881], ["Al", 9.024, 4.041, 8.27], ["Al", 11.332, 11.473, 8.41], ["Al", 3.992, 13.161, 8.63], ["Sc", 1.932, 5.809, 8.731], ["Al", 7.117, 7.363, 8.825], ["Al", 4.964, 0.019, 8.892], ["Al", 9.258, 1.449, 9.035], ["Sc", 11.2, 8.786, 9.104], ["Al", 3.9, 10.478, 9.24], ["Al", 1.975, 2.99, 9.381], ["Al", 13.56, 13.257, 9.507], ["Al", 6.804, 4.712, 9.569], ["Al", 11.49, 5.996, 9.581], ["Sc", 8.776, 11.922, 9.641], ["Al", 4.11, 7.475, 9.694], ["Sc", 2.146, 0.068, 9.793], ["Al", 13.486, 10.479, 9.961], ["Sc", 11.448, 3.156, 10.019], ["Al", 4.112, 4.603, 10.117], ["Al", 6.843, 1.493, 10.172], ["Al", 8.771, 9.072, 10.336], ["Al", 6.026, 12.049, 10.352], ["Al", 11.539, 0.307, 10.515], ["Al", 10.952, 13.521, 10.539], ["Sc", 8.887, 6.195, 10.659], ["Al", 13.517, 7.732, 10.696], ["Al", 4.111, 1.877, 10.837], ["Sc", 6.045, 9.234, 10.885], ["Al", 8.8, 3.331, 11.098], ["Al", 10.837, 10.726, 11.174], ["Al", 13.524, 4.856, 11.293], ["Sc", 15.541, 12.222, 11.349], ["Al", 6.099, 6.417, 11.531], ["Al", 8.16, 13.802, 11.561], ["Al", 10.851, 7.867, 11.751], ["Sc", 8.884, 0.478, 11.761], ["Al", 3.322, 9.371, 11.829], ["Al", 1.284, 1.994, 11.839], ["Sc", 6.084, 3.57, 12.067], ["Al", 8.056, 10.929, 12.162], ["Al", 12.872, 12.398, 12.259], ["Al", 10.857, 5.011, 12.265], ["Sc", 3.354, 6.554, 12.379], ["Al", 5.384, 13.934, 12.414], ["Al", 6.101, 0.699, 12.674], ["Al", 8.069, 8.068, 12.735], ["Al", 10.88, 2.21, 12.783], ["Sc", 12.879, 9.577, 12.81], ["Al", 3.356, 3.719, 12.94], ["Al", 5.364, 11.081, 13.016], ["Sc", 10.156, 12.609, 13.231], ["Al", 8.126, 5.234, 13.242], ["Al", 12.887, 6.751, 13.389], ["Al", 14.953, 14.108, 13.402], ["Al", 5.369, 8.275, 13.59], ["Sc", 3.354, 0.901, 13.592], ["Al", 8.134, 2.404, 13.782], ["Al", 10.144, 9.772, 13.809], ["Sc", 12.908, 3.908, 13.943], ["Al", 14.913, 11.262, 13.968], ["Al", 5.39, 5.437, 14.139], ["Al", 7.429, 12.808, 14.192], ["Al", 12.204, 14.297, 14.369], ["Sc", 10.156, 6.929, 14.375], ["Al", 2.668, 8.443, 14.518], ["Al", 0.631, 1.08, 14.524], ["Al", 5.403, 2.595, 14.716], ["Sc", 7.415, 9.968, 14.777], ["Al", 10.173, 4.093, 14.906], ["Al", 12.195, 11.468, 14.931], ["Al", 2.681, 5.615, 15.07], ["Sc", 4.704, 12.975, 15.103], ["Al", 9.481, 14.498, 15.313], ["Al", 7.429, 7.124, 15.325], ["Sc", 10.172, 1.261, 15.472], ["Al", 12.204, 8.636, 15.477], ["Al", 2.684, 2.779, 15.652], ["Al", 4.699, 10.136, 15.682], ["Sc", 7.44, 4.293, 15.866], ["Al", 9.473, 11.659, 15.891], ["Al", 12.213, 5.797, 16.038], ["Al", 14.246, 13.166, 16.064], ["Al", 6.756, 14.68, 16.246], ["Sc", 4.713, 7.313, 16.246]], "upper_crystal": {"fills_the_heights_above_A": 16.34, "vectors_A": [[-12.2598, 0.0, 0.0], [-4.0866, -14.7345, 0.0], [-2.7244, 3.0225, 0.3778]], "atoms_A": [["Sc", 4.713, 1.646, 17.379], ["Al", 1.988, 1.835, 18.324], ["Al", 2.67, 2.779, 15.679], ["Al", 2.67, -0.055, 16.246]]}}, "run_times": ["r²SCAN relaxation of the bulk, in our DFT code (4 atoms): 6 s on 16 vCPUs (AMD EPYC).", "search for the boundary's low forms, on the learned potentials NEP89, PET-MAD-XS and PET-MAD, 5 runs: 7,892 to 7,981 s each on 32 vCPUs (AMD EPYC, Intel Xeon).", "anneals by molecular dynamics, and relaxations with a learned potential, and not DFT, 3 runs (324 to 336 atoms): 349 to 1,271 s each on one shared H100.", "r²SCAN relaxation of a form of the boundary, in our DFT code, 20 runs (316 to 336 atoms): 136 to 1,068 s each on 16 vCPUs (AMD EPYC, AMD EPYC 9755, AMD EPYC 9R45, Intel Xeon, Intel Xeon 6975P-C, Intel Xeon Platinum 8488C).", "r²SCAN single points of the grains' perfect crystals, in our DFT code (4 atoms): 8 s on 16 vCPUs (Intel Xeon 6975P-C).", "r²SCAN single point of the bicrystal, in our DFT code, 2 runs (336 atoms): 61 to 64 s each on one H100.", "r²SCAN single points of the grains' perfect crystals, in our DFT code (4 atoms): 22 s on one H100.", "PBEsol relaxation of the bulk, in our DFT code (4 atoms): 6 s on 16 vCPUs (AMD EPYC).", "PBEsol single point of the bicrystal, in our DFT code (336 atoms): 34 s on one H100.", "PBEsol single points of the grains' perfect crystals, in our DFT code (4 atoms): 14 s on one H100.", "RPBE relaxation of the bulk, in our DFT code (4 atoms): 6 s on 16 vCPUs (AMD EPYC).", "RPBE single point of the bicrystal, in our DFT code (336 atoms): 29 s on one H100.", "RPBE single points of the grains' perfect crystals, in our DFT code (4 atoms): 13 s on one H100.", "r²SCAN transmission in our DFT code, 2 runs (486 atoms): 218 to 228 s each on one H100.", "PBEsol transmission in our DFT code (486 atoms): 207 s on one H100.", "LAK transmission in our DFT code (486 atoms): 1,035 s on one H100."]}